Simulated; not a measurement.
{"formula": "Cd3BeS4", "space_group": "I-42m", "property": "point defect", "of": {"defect": "N on S's site"}, "method": {"name": "r²SCAN supercell at one k-point, searched from several starting structures in PBEsol, corrected for its size, and set against HSE06's band edges", "program": "VASP 6.6.1, with our DFT code for the band edges and the permittivity, and pydefect 0.10.1 for the correction", "known_error": "Twenty-four acceptors' levels were 0.26 eV from measured ones on average, and mostly too deep; formation energies were 0.5 eV off for Schottky and Frenkel pairs, nearly all in halides, and a like calculation of neutral oxygen vacancies was 0.8 eV off."}, "notes": ["Charges from +3 to −1 were calculated, in a supercell of 48 atoms whose images lie 10.5 Å apart. There, at one mean-value k-point, away from Γ, VASP relaxed 17 defect structures with PBEsol, and then, with r²SCAN, the best at each charge that the defect held. A relaxation stops, often at its first step in the second functional, once it is predicted to gain under 4 meV more in the first or 8 meV in the second, and that gain is counted. One that runs out of steps may have up to 50 meV left. The size correction (after Kumagai and Oba) uses a static permittivity of 8.9 to 9.2 by axis.", "N₂ is taken as no richer than at 1000 K and 1 bar, and all else is at 0 K.", "The remaining notes are on the crystal's structure and ground state.", "The gap in r²SCAN is typically 20 to 30% too narrow, by our tests."], "caution": "Some of these results are doubtful; see the notes after them.", "values": {"host_band_gap_eV": 2.71, "stable_charges": [2, 1, -1], "transition_levels": [{"charges": "+2/+1", "above_valence_band_eV": 0.27, "below_conduction_band_eV": 2.43}, {"charges": "+1/-1", "above_valence_band_eV": 0.84, "below_conduction_band_eV": 1.86}], "formation_energy_with_fermi_level_at_valence_band_top_eV": {"+3": 2.66, "+2": 2.25, "+1": 2.52, "0": 3.52, "-1": 4.21}, "formation_energy_with_fermi_level_in_mid_gap_eV": 2.86, "growth_for_these_energies": {"favours_the_defect": "most", "chemical_potentials_from_elements_at_0_K_eV": {"N": -1.03, "S": -1.1}, "in_equilibrium_with": ["the phases into which the crystal would decompose, in its place", "N₂ gas at 1000 K and 1 bar", "solid BeS from the Materials Project", "solid Be₃N₂ from the Materials Project"]}, "unpaired_electrons": {"+2": 1, "+1": 0, "-1": 0}}, "structure": {"cell": {"a": 5.634, "c": 11.119}, "sites": [["Cd", "2a", 0, 0, 0], ["Cd", "4d", 0, 0.5, 0.25], ["Be", "2b", 0, 0, 0.5], ["S", "8i", 0.2186, 0.2186, 0.3887]], "relaxed_in": "r²SCAN", "starting_structure": "a calculated one from the Alexandria database"}, "ground_state": {"method": "r²SCAN", "program": "our DFT code", "energy_above_hull_meV_per_atom": 32, "magnetic_order": "none"}, "notes_on_the_results": {"notes": ["Aligned by the mean electrostatic potential, HSE06's valence-band top lies 0.39 eV below r²SCAN's, and its conduction-band bottom 0.16 eV above r²SCAN's, whose gap is 2.15 eV with the supercell's settings. Unless it is said below, a deep level stays put while those edges move, so its depth changes by that edge's shift.", "The level (+1/−1) takes more than one electron at once (negative U), and there the charge 0 lies 0.16 eV higher.", "At a charge of −1, it has 1 Be at 1.63 Å and 3 Cd at 2.20 Å, where S had 1 Be at 2.14 Å and 3 Cd at 2.53 to 2.56 Å. At a charge of +1, it has 1 Be at 1.66 Å, 1 S at 1.79 Å and 2 Cd at 2.26 Å, where S had 1 Be at 2.14 Å and 3 Cd at 2.53 to 2.56 Å (of which 1 Cd is now 4.13 Å away), and lies 1.0 Å off the site, and one S atom has moved 0.9 Å towards the defect's site. At a charge of +2, with one unpaired electron and 70% of the atoms' spin on one N and one S, it has 1 Be at 1.69 Å, 1 S at 1.69 Å and 2 Cd at 2.39 to 2.45 Å, where S had 1 Be at 2.14 Å and 3 Cd at 2.53 to 2.56 Å (of which 1 Cd is now 4.19 Å away), and lies 1.0 Å off the site, and one S atom has moved 0.9 Å towards the defect's site.", "At a charge of +3 it or the atoms near it can rearrange, but the best such structure that was found misses being stable by 0.41 eV where it comes nearest: it has 1 S at 1.60 Å, 1 Be at 1.66 Å and 1 Cd at 2.34 Å, where S had 1 Be at 2.14 Å and 3 Cd at 2.53 to 2.56 Å (of which 2 Cd are now 3.72 to 4.40 Å away), and lies 1.4 Å off the site.", "These energies put the crystal 32 meV per atom above its competing phases of other formulas, so it is taken as level with them, which narrows the chemical potentials' range or fixes them.", "The following capture's numbers are only for information, and aren't settled, since its level may in truth be shallow. At a charge of 0 the defect can capture an electron from the conduction-band bottom, which frees 2.02 eV. The atoms then move, by 2.3 amu^½ Å in mass-weighted distance, and give 0.40 eV to phonons, so the emission peaks at 1.62 eV. Of that relaxation, 0.15 eV is the correction for the cell's size, mostly for the ions' polarisation beyond it. The motion and its forces are only those within the cell. By the forces that set off that motion, the phonons' mean energy is 41 meV, and so the Huang–Rhys factor is 9.9. That makes the band 0.30 eV wide at half its height in the cold, and 0.37 eV at 300 K. The two states' parabolas cross 1.6 eV up, which is the classical barrier to capture without light. Any error in HSE06's gap passes into these energies. This capture is at the level (0/−1), 0.69 eV above the valence-band top and 2.02 eV below the conduction-band bottom. That isn't among the levels above, since the state at a charge of 0 misses being stable by 0.16 eV where it comes nearest. In that state, with one unpaired electron and 54% of the atoms' spin on one N, it has 1 Be at 1.64 Å and 3 Cd at 2.27 to 2.31 Å, where S had 1 Be at 2.14 Å and 3 Cd at 2.53 to 2.56 Å.", "That near the valence-band top, and at so high a charge, (+2/+1) may not lie in the gap at all, given the error of the correction for the cell's size.", "The level (+2/+1) lies inside r²SCAN's own valence band, and would leave the gap if it moved with that edge to HSE06's. Only the nearest neighbours are listed, so longer bonds may be left out. HSE06 often makes so wide a gap too narrow, by a few tenths of an eV or, in the widest, by over 2 eV, so levels may lie further from one edge or both than is given, and one just inside the true gap may be missed. The edges' error also passes into the formation energies of charged states, and of those with a shallow or localised carrier."]}, "run_times": {"this_property": ["Our DFT code, r²SCAN single point (8 atoms, 75 k-points): 5 s on 4 vCPUs (AMD EPYC 9R45).", "Our DFT code, HSE06 single point with band energies (8 atoms, 75 k-points, bands at 2 k-points): 43 s on 16 vCPUs (Intel Xeon).", "Our DFT code, r²SCAN single point with band energies (8 atoms, 5×5×5 k-mesh, bands at 4 k-points): 8 s on 4 vCPUs (Intel Xeon Platinum 8175M).", "Our DFT code, r²SCAN DFPT Γ-point phonons, permittivity and Born charges with their ground state (8 atoms, 5×5×5 k-mesh, further k-points of its own for the field's response): 28 s on 16 vCPUs (AMD EPYC).", "pydefect, finite-size charge corrections, 27 runs: 2 to 3 s each on 4 vCPUs (AMD EPYC), summing to 66 s.", "Its runs, timed or not, include those on the perfect crystal, and any on an element, but not those behind its hull of competing phases."]}}